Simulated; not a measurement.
{"formula": "SrCa2US6", "space_group": "R3", "property": "refractive index and optical absorption", "method": {"name": "r²SCAN+rVV10 by independent particles, moved to HSE06's gap, without excitons, local fields, phonons or spin–orbit coupling", "program": "dft", "known_error": "In our tests on 54 crystals with direct gaps over 1.2 eV, it missed the refractive index measured below the gap by 3% on average, while Abbe numbers were about a quarter too high, and absorption near the edge was often only half the measured."}, "notes": ["With an empty 5f shell, the real absorption can begin far under HSE06's gap. UO₃'s begins about 1 eV under it (Wei et al., Chem. Sci. 16, 6744, 2025), and uranyl salts absorb from 2.5 eV (Skrodzki et al., Sci. Rep. 8, 11629, 2018), though our HSE06 gives UO₂F₂ a gap of 5.0 eV. If p, d or f levels of uranium form a band edge, spin–orbit coupling mixes them, which can brighten a weak or forbidden transition, though not one that parity forbids, and can shrink the spread between polarisations. r²SCAN+rVV10 misplaces the f levels of uranium, so the transitions from or to them are unreliable.", "The onsets share the error of HSE06's gap. In our three tests on gaps that end in an empty f level, HSE06 without spin–orbit coupling lay 0 to 1.1 eV above the measured optical gap.", "Coordinates of k are in the reciprocal axes of the conventional cell.", "The remaining notes are on the crystal's structure and ground state.", "The gap in r²SCAN+rVV10 is typically 20 to 30% too narrow, by our tests.", "With spin–orbit coupling a gap in r²SCAN+rVV10 is usually too narrow, so it needn't be nearer the real one than the gap without."], "caution": "Some of these results are doubtful; see the notes after them.", "values": {"refractive_index_at_long_wavelengths": 2.33, "electronic_permittivity": 5.41, "refractive_index_at_589_nm": 2.54, "refractive_index_at_589_nm_by_polarisation": {"across c": 2.53, "along c": 2.56}, "birefringence_at_long_wavelengths": 0.017, "birefringence_at_589_nm": 0.03, "abbe_number": null, "onset_of_direct_absorption_at_1_per_μm_eV": 2.58, "onset_above_band_gap_eV": 0.07, "onset_of_direct_absorption_at_10_per_μm_eV": 2.92, "direct_absorption_at_589_nm_per_μm": 0, "efficiency_of_an_ideal_solar_cell_0.5_μm_thick_by_direct_absorption_percent": 9.2}, "structure": {"cell": {"a": 7.01, "c": 18.607}, "sites": [["Sr", "3a", 0, 0, 0], ["Ca", "3a", 0, 0, 0.2025], ["Ca", "3a", 0, 0, 0.7172], ["U", "3a", 0, 0, 0.5164], ["S", "9b", 0.0411, 0.3428, 0.1091], ["S", "9b", 0.0617, 0.686, 0.2703]], "relaxed_in": "r²SCAN+rVV10", "starting_structure": "a calculated one from the Alexandria database"}, "ground_state": {"method": "r²SCAN+rVV10", "program": "dft", "energy_above_hull_meV_per_atom": 115, "magnetic_order": "none"}, "notes_on_the_results": {"notes": ["Every transition is moved up by 1.19 eV, which makes the least direct gap 2.51 eV, as in HSE06. That is also its band gap, to within 0.02 eV.", "The transition across r²SCAN+rVV10's least direct gap, at a point near k = (0.27, 0.38, 0.38), is forbidden or nearly so: its Kane energy 2|p|²/m is under 0.01 eV. No transition at that point up to 3.0 eV higher has a mean Kane energy of 1 eV.", "Some polarisation reaches 1 per μm at 2.55 eV, and at 2.68 eV all of them do, a spread of 0.12 eV. By axis, it is first reached at 2.55 eV across c and 2.68 eV along c. In between, the strongest absorption falls back to 1.1 per μm, at 2.67 eV.", "Up to 10 eV, the mean ε₂, smoothed by 0.1 eV, has 5 peaks, of which the lowest in energy and the most prominent are 6.1 at 3.1 eV, 5.5 at 3.7 eV, 6.2 at 5.7 eV and 5.4 at 7.4 eV.", "The mean index rises by 0.2916 from 656 to 486 nm, for an Abbe number of 5.3, which doesn't count, since the crystal absorbs at or near those wavelengths.", "Sunlight (AM1.5G) offers 6.2 mA/cm² above the band gap of 2.50 eV, of which a film 500 nm thick on a mirror, with no reflection at its front, absorbs 4.5. With only the radiative loss of a perfect absorber with that gap, a film's efficiency would be 9.2%.", "Spin–orbit coupling, which is left out, narrows the least direct gap by 0.24 eV, and may move the onsets by as much."]}, "run_times": {"this_property": ["HSE06 single point with band energies (10 atoms, 4×4×4 k-mesh, bands at 1 k-point): 2.9 min on 16 vCPUs (Intel Xeon).", "r²SCAN+rVV10 single point with independent-particle optics (10 atoms, 4×4×4 k-mesh, 115 bands, k·p interpolation between the k-points): 65 s on 4 vCPUs (Intel Xeon).", "r²SCAN+rVV10 single point with independent-particle optics (10 atoms, 4×4×4 k-mesh, 1 k-point for the optics, 43 empty bands): 76 s on 4 vCPUs (Intel Xeon).", "Together these used 56 vCPU-minutes."]}}